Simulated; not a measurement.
{"formula": "CaAgF6", "space_group": "C2/m", "property": "magnetic ground state among collinear orders", "method": {"name": "r²SCAN", "program": "dft", "known_error": "On insulators without a U in our tests, it told rightly whether a magnet has a net moment or is an antiferromagnet in 124 of 135, missed measured ordered moments by 0.4 μB on average, and gave an order to 9 of 22 that really have none. Its competing phases and elements may have used any of our builds. Put on one zero, their energies agreed within 0.13 meV per atom in nine of ten, but about one magnetic run in fifty ended in another state."}, "notes": ["The moments are spins alone, and a site's is that within a sphere whose radius is about 0.4 of its atom's shortest bond.", "A label such as F2 counts that element's sites, in the structure's order."], "caution": "Some of these results are doubtful; see the notes after them.", "structure": {"cell": {"a": 6.376, "b": 6.102, "c": 5.697, "beta": 110.81}, "sites": [["Ag", "2a", 0, 0, 0], ["Ca", "2d", 0, 0.5, 0.5], ["F", "4i", 0.3045, 0, 0.031], ["F", "8j", 0.1107, 0.2072, 0.2983]], "relaxed_in": "r²SCAN", "starting_structure": "a calculated one from the Alexandria database"}, "values": {"magnetic_order": "antiferromagnetic", "kind_of_order_is_decided_in_this_method": true, "net_moment_μB_per_formula_unit": 0.0, "site_moments_μB": {"Ag": [0.37, -0.37], "F2": [0.13, -0.13]}, "list_of_orders": [{"order": "the ground state's order (spins opposed in none of the Ag–Ag pairs at 4.41 Å, all at 5.70 Å and none at 6.10 Å)", "energy_meV_per_magnetic_atom": -21}, {"order": "spins opposed in all of the Ag–Ag pairs at 4.41 Å, none at 5.70 Å and none at 6.10 Å", "energy_meV_per_magnetic_atom": -20}, {"order": "spins opposed in half of the Ag–Ag pairs at 4.41 Å, none at 5.70 Å and none at 6.10 Å", "energy_meV_per_magnetic_atom": -11.5}, {"order": "spins opposed in half of the Ag–Ag pairs at 4.41 Å, none at 5.70 Å and all at 6.10 Å", "energy_meV_per_magnetic_atom": -11.1}, {"order": "parallel spins", "energy_meV_per_magnetic_atom": 0}]}, "ground_state": {"method": "r²SCAN", "program": "dft", "energy_above_hull_meV_per_atom": 49}, "notes_on_the_results": {"notes": ["By their coarse meshes of k-points, the list's energies can be several meV off.", "Spins are parallel out to 4.41 Å, and opposed in all of the Ag–Ag pairs at 5.70 Å and in none at 6.10 Å. The spins form alternating (001) layers, 5.3 Å apart.", "This is the lowest state found from eight collinear starts. The list's distances and energies, per Ag, are from rougher runs with fewer k-points, on the structure relaxed from parallel spins. With the full k-points, and relaxed only where that promised a gain, this state lies 20 meV per Ag below parallel spins. Relaxing this order promised next to no gain, so its structure is the one to which the parallel start relaxed. The list leaves out further states, from −10.6 up.", "Without a U, the gap in r²SCAN of a compound with moments on an open d shell can be several times too narrow."]}}